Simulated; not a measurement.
{"formula": "ScZrCo2Al", "space_group": "Imm2", "property": "Bader charges", "method": {"name": "r²SCAN, with Bader's analysis of the density", "program": "our DFT code", "known_error": "In our tests on over 100 crystals, our DFT code's and VASP's mean charges of an element differed by 0.01 e in the median, and by about 0.3 e at most, in perchlorates, where our DFT code's match a calculation with all the electrons."}, "notes": ["A Bader charge is not an oxidation state: in a salt it's usually smaller, and in an alloy it also counts how the atoms share the space.", "Our own script averages the atoms' charges, and gives any maximum of the density on a bond between two like atoms of a non-metal or metalloid to those atoms.", "Electrons between the atoms, as in an electride, count as an atom's unless the density has a maximum there.", "The remaining notes are on the crystal's structure and ground state.", "r²SCAN puts the magnetic metals Cr, Fe and Co too low in energy beside many of their compounds, so one that has been made can seem unstable, most of all where that element is among its competing phases.", "r²SCAN can give a metal moments that are too large, or that the real one lacks, and can choose the wrong order."], "caution": "The crystal's structure or ground state is in some doubt; see the notes after the results.", "structure": {"cell": {"a": 4.129, "b": 5.146, "c": 7.513}, "sites": [["Sc", "2a", 0, 0, 0], ["Zr", "2a", 0, 0, 0.4185], ["Co", "4d", 0, 0.2831, 0.7079], ["Al", "2b", 0, 0.5, 0.2075]], "relaxed_in": "r²SCAN", "starting_structure": "a calculated one from the Open Quantum Materials Database"}, "values": {"mean_charges_e": {"Sc": 1.5, "Zr": 1.33, "Co": -1.78, "Al": 0.73}, "mean_basin_volumes_Å3": {"Sc": 10.9, "Zr": 15.3, "Co": 20.4, "Al": 12.7}}, "ground_state": {"method": "r²SCAN", "program": "our DFT code", "energy_above_hull_meV_per_atom": 70, "magnetic_order": "antiferromagnetic", "kind_of_order_is_decided_in_this_method": false}, "notes_on_the_results": {"notes": ["The remaining notes are on the crystal's structure and ground state.", "The magnetic order is undecided, since the lowest states are too close to rank with confidence."]}, "run_times": {"this_property": ["Our DFT code, r²SCAN single point with Bader charges (10 atoms, 576 k-points, spin-polarised): 74 s on 16 vCPUs (AMD EPYC)."]}}